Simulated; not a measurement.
{"pair": "Fe–Bi", "atomic_numbers": [26, 83], "series": ["Short-range repulsion between Fe and another atom", "Short-range repulsion between Bi and another atom"], "about": "The energy of two neutral atoms as they're pushed together, over that of the separate atoms in the same method. It sets how an ion scatters and slows in plasma etching, sputtering and implantation. Each value is that of the lowest electronic state found with the nuclei at rest. A real collision can be too fast to stay in that state, and can eject electrons, and in a solid the neighbours change the last few eV.", "method": "All-electron calculations in PySCF, spin-unrestricted, with scalar relativity (spin-free X2C), Gaussian nuclei, density fitting and no spin–orbit coupling. The basis is Dyall's uncontracted all-electron triple-zeta one, to which we added even-tempered diffuse functions, and d and f functions in its gaps. It has no counterpoise correction. Of the functionals, r²SCAN is the main one, and only ωB97M-V has a term for dispersion.", "search": "At each distance r²SCAN searched the spins and the numbers of filled σ, π, δ and φ orbitals, in the like double-zeta basis, with real orbitals and the symmetry C2v. It moved one electron at a time, tried the neighbouring distances' configurations and orbitals, and tried opposite spins on the two atoms. The other methods ranked up to twelve of its configurations within 2 eV of its lowest, in that basis. Its own lowest few and each of theirs were then run in the triple-zeta basis, where each method gives its lowest. They all start from r²SCAN's orbitals, so they can miss a state that it puts higher or lacks, as where Hartree–Fock would part the two spins further, or slide into another of the same symmetry. No solution's stability was tested, so one may be a saddle point, and too high. For each free atom, up to eight within 2 eV were run in every method. A d-block atom was also run from every high-spin filling of its s and d orbitals, and of their hybrids. Under about 100 eV, Hartree–Fock then made a like search of its own for the pair, and gives the lower of its two results. MP2 and CCSD(T) weren't run on that search's states.", "correlated_methods": "CCSD(T) is unrestricted MP2 in the triple-zeta basis, plus the difference between CCSD(T) and MP2 in the double-zeta one, without its highest empty orbitals. For the pair it's the lowest over the configurations that are lowest in r²SCAN, ωB97M-V or MP2. A run with an amplitude over 0.6 has broken down, and isn't counted, for the pair or for an atom. CCSD(T) also needs the same Hartree–Fock determinant in both bases. So under 100 eV it isn't given where a jump in the difference between their MP2 correlation energies suggests otherwise, as at about 0.2% of points. MP2 and CCSD(T) correlate the outer 23 of the 109 electrons, and are given only at distances where a gap still lies between those and the rest. In MP2 tests of four heavy pairs that freeze shallow shells, that raised the repulsion by up to 4% at 20 to 110 eV, and by up to 16% at a few eV.", "formulas": "ZBL, Kr–C and Molière aren't calculations of this pair. They're the general screened Coulomb formulas that simulators of sputtering and implantation use, with the last two on Firsov's screening length, as in SDTrimSP's manual (Mutzke et al., report IPP 2019-02).", "numerical_checks": "A sample of 89 pairs was searched again, about twice as widely. Atoms with open d shells are the hardest to search, and there is one such atom in 39 of those pairs, and two in 14. Of the sample's 1845 distances, the second search was over 0.05 eV lower at 5 (at worst by 0.08 eV, for Mg–La at 2.2 Å, or 4% of its energy of 2.11 eV), and the first at 4 (at worst by 0.12 eV, for Br–Zr at 2 Å, or 7.1% of its energy of -1.67 eV). At 24 test geometries of 12 pairs, a much finer grid, exact integrals on the same density, and dropping fewer nearly dependent functions each moved r²SCAN's repulsion by at most 0.004 eV, and at most 0.7%.", "lab_check": "This sort of pair hasn't been checked against measurements, which we have only for pairs of noble gases. Pairs of noble gases missed our check against 26 curves of 14 pairs, which were fitted to the scattering of fast beams between 1954 and 1974, and mostly come from one review (Leonas, Sov. Phys. Usp. 15, 266 (1973)). At the middles of those curves, from 0.4 to 78 eV, r²SCAN's closest approach is off by a mean 5.4% (the mark was 5%, the signed mean is +3.7% and the worst 13%), CCSD(T)'s by 5.4% and the ZBL formula's by 9.7%. In its changes between pairs, of a mean 0.61 Å, r²SCAN is off by 21% (the mark was a third), with the right sign in 219 of the 222 over 0.1 Å.", "doubts": ["All the methods lack spin–orbit coupling, which is strong in Bi. In rough tests of six pairs with W, Pt, Pb or Bi (smeared r²SCAN without spin, in the double-zeta basis), it raised the repulsion by 8 to 48% at 2 to 5 eV, and moved it by up to 5% near 35 eV, and by at most 0.6% over 200 eV. So the last few eV are probably too low, and the free atom's spin needn't be the real one's.", "Some of these results are doubtful; see the notes after them."], "free_atoms_in_r²SCAN": {"Fe": {"spin": 4, "highest_filled_level_eV": -4.53}, "Bi": {"spin": 3, "highest_filled_level_eV": -5.56}}, "energies_eV": [{"distance_Å": 0.35, "r²SCAN": 7730.4, "LDA": 7710.4, "PBE0": 7725.0, "ωB97M-V": 7729.6, "Hartree–Fock": 7737.4, "ZBL": 8388.6, "Kr–C": 7601.4, "Molière": 8598.2}, {"distance_Å": 0.4, "r²SCAN": 5290.5, "LDA": 5273.9, "PBE0": 5286.4, "ωB97M-V": 5290.0, "Hartree–Fock": 5296.8, "ZBL": 5791.4, "Kr–C": 5203.7, "Molière": 6155.8}, {"distance_Å": 0.45, "r²SCAN": 3749.1, "LDA": 3734.8, "PBE0": 3745.9, "ωB97M-V": 3749.1, "Hartree–Fock": 3756.0, "ZBL": 4111.0, "Kr–C": 3657.9, "Molière": 4501.5}, {"distance_Å": 0.5, "r²SCAN": 2716.0, "LDA": 2703.5, "PBE0": 2713.6, "ωB97M-V": 2716.5, "Hartree–Fock": 2724.1, "ZBL": 2984.7, "Kr–C": 2628.4, "Molière": 3343.5}, {"distance_Å": 0.6, "r²SCAN": 1459.1, "LDA": 1449.6, "PBE0": 1457.5, "ωB97M-V": 1459.8, "Hartree–Fock": 1466.4, "ZBL": 1658.0, "Kr–C": 1430.1, "Molière": 1906.5}, {"distance_Å": 0.7, "r²SCAN": 819.5, "LDA": 812.3, "PBE0": 818.8, "ωB97M-V": 820.6, "Hartree–Fock": 826.8, "ZBL": 970.8, "Kr–C": 820.5, "Molière": 1121.0}, {"distance_Å": 0.8, "r²SCAN": 487.7, "LDA": 481.8, "PBE0": 487.4, "ωB97M-V": 489.1, "Hartree–Fock": 495.7, "MP2": 488.6, "CCSD(T)": 489.9, "ZBL": 591.2, "Kr–C": 489.2, "Molière": 673.4}, {"distance_Å": 0.9, "r²SCAN": 305.0, "LDA": 299.5, "PBE0": 304.9, "ωB97M-V": 306.2, "Hartree–Fock": 313.8, "MP2": 305.9, "CCSD(T)": 307.4, "ZBL": 371.3, "Kr–C": 299.9, "Molière": 411.1}, {"distance_Å": 1.0, "r²SCAN": 196.3, "LDA": 191.3, "PBE0": 196.5, "ωB97M-V": 197.4, "Hartree–Fock": 205.7, "MP2": 196.5, "CCSD(T)": 198.5, "ZBL": 239.3, "Kr–C": 187.7, "Molière": 254.1}, {"distance_Å": 1.1, "r²SCAN": 127.3, "LDA": 123.1, "PBE0": 127.9, "ωB97M-V": 128.7, "Hartree–Fock": 136.8, "MP2": 127.5, "CCSD(T)": 129.6, "ZBL": 157.7, "Kr–C": 119.3, "Molière": 158.7}, {"distance_Å": 1.2, "r²SCAN": 82.74, "LDA": 78.67, "PBE0": 83.26, "ωB97M-V": 83.85, "Hartree–Fock": 91.62, "MP2": 81.84, "CCSD(T)": 84.45, "ZBL": 106.1, "Kr–C": 76.72, "Molière": 99.89}, {"distance_Å": 1.3, "r²SCAN": 53.98, "LDA": 50.07, "PBE0": 54.76, "ωB97M-V": 55.14, "Hartree–Fock": 61.09, "MP2": 52.86, "CCSD(T)": 55.34, "ZBL": 72.63, "Kr–C": 49.8, "Molière": 63.33}, {"distance_Å": 1.4, "r²SCAN": 35.13, "LDA": 31.76, "PBE0": 35.8, "ωB97M-V": 36.28, "Hartree–Fock": 41.27, "MP2": 32.82, "CCSD(T)": 36.47, "ZBL": 50.58, "Kr–C": 32.56, "Molière": 40.39}, {"distance_Å": 1.5, "r²SCAN": 22.6, "LDA": 19.82, "PBE0": 23.27, "ωB97M-V": 23.71, "Hartree–Fock": 28.28, "MP2": 22.65, "CCSD(T)": 23.88, "ZBL": 35.76, "Kr–C": 21.42, "Molière": 25.89}, {"distance_Å": 1.6, "r²SCAN": 14.12, "LDA": 11.31, "PBE0": 14.8, "ωB97M-V": 15.12, "Hartree–Fock": 19.67, "MP2": 14.72, "CCSD(T)": 15.16, "ZBL": 25.63, "Kr–C": 14.16, "Molière": 16.67}, {"distance_Å": 1.8, "r²SCAN": 4.654, "LDA": 2.281, "PBE0": 5.246, "ωB97M-V": 5.525, "Hartree–Fock": 9.153, "MP2": 5.335, "CCSD(T)": 5.598, "ZBL": 13.65, "Kr–C": 6.269, "Molière": 6.991}, {"distance_Å": 2.0, "r²SCAN": 0.549, "LDA": -1.241, "PBE0": 1.057, "ωB97M-V": 1.379, "Hartree–Fock": 4.282, "MP2": 1.149, "CCSD(T)": 1.469, "ZBL": 7.557, "Kr–C": 2.811, "Molière": 2.968}, {"distance_Å": 2.2, "r²SCAN": -1.145, "LDA": -2.542, "PBE0": -0.658, "ωB97M-V": -0.34, "Hartree–Fock": 2.052, "MP2": -0.382, "CCSD(T)": -0.255, "ZBL": 4.312, "Kr–C": 1.274, "Molière": 1.273}, {"distance_Å": 2.4, "r²SCAN": -1.623, "LDA": -2.768, "PBE0": -1.165, "ωB97M-V": -0.948, "Hartree–Fock": 0.8, "MP2": -0.627, "CCSD(T)": -0.742, "ZBL": 2.517, "Kr–C": 0.582, "Molière": 0.55}], "closest_approach": {"about": "The turning point of a head-on collision with that energy in the centre-of-mass frame, by interpolating each method's energies.", "values": [{"energy_eV": 1, "distance_Å": {"r²SCAN": 1.967, "LDA": 1.853, "PBE0": 2.005, "ωB97M-V": 2.031, "Hartree–Fock": 2.356, "MP2": 2.012, "CCSD(T)": 2.038, "ZBL": 2.758, "Kr–C": 2.262, "Molière": 2.257}, "formulas'_errors_in_%_of_r²SCAN's_distance": {"ZBL": 40.2, "Kr–C": 15.0, "Molière": 14.8}, "of_the_methods_but_Hartree–Fock": {"spread_in_%_of_r²SCAN's_distance": 9.4, "against_ZBL": "all stop the atoms closer together"}}, {"energy_eV": 3, "distance_Å": {"r²SCAN": 1.862, "LDA": 1.775, "PBE0": 1.886, "ωB97M-V": 1.9, "Hartree–Fock": 2.099, "MP2": 1.889, "CCSD(T)": 1.905, "ZBL": 2.334, "Kr–C": 1.984, "Molière": 1.998}, "formulas'_errors_in_%_of_r²SCAN's_distance": {"ZBL": 25.4, "Kr–C": 6.6, "Molière": 7.3}, "of_the_methods_but_Hartree–Fock": {"spread_in_%_of_r²SCAN's_distance": 7.0, "against_ZBL": "all stop the atoms closer together"}}, {"energy_eV": 10, "distance_Å": {"r²SCAN": 1.668, "LDA": 1.62, "PBE0": 1.68, "ωB97M-V": 1.686, "Hartree–Fock": 1.777, "MP2": 1.682, "CCSD(T)": 1.687, "ZBL": 1.904, "Kr–C": 1.685, "Molière": 1.717}, "formulas'_errors_in_%_of_r²SCAN's_distance": {"ZBL": 14.2, "Kr–C": 1.0, "Molière": 3.0}, "of_the_methods_but_Hartree–Fock": {"spread_in_%_of_r²SCAN's_distance": 4.0, "against_ZBL": "all stop the atoms closer together"}}, {"energy_eV": 30, "distance_Å": {"r²SCAN": 1.436, "LDA": 1.412, "PBE0": 1.441, "ωB97M-V": 1.445, "Hartree–Fock": 1.484, "MP2": 1.423, "CCSD(T)": 1.447, "ZBL": 1.552, "Kr–C": 1.419, "Molière": 1.467}, "formulas'_errors_in_%_of_r²SCAN's_distance": {"ZBL": 8.1, "Kr–C": -1.2, "Molière": 2.1}, "of_the_methods_but_Hartree–Fock": {"spread_in_%_of_r²SCAN's_distance": 2.4, "against_ZBL": "all stop the atoms closer together"}}, {"energy_eV": 100, "distance_Å": {"r²SCAN": 1.156, "LDA": 1.147, "PBE0": 1.157, "ωB97M-V": 1.159, "Hartree–Fock": 1.178, "MP2": 1.155, "CCSD(T)": 1.16, "ZBL": 1.215, "Kr–C": 1.14, "Molière": 1.2}, "formulas'_errors_in_%_of_r²SCAN's_distance": {"ZBL": 5.1, "Kr–C": -1.4, "Molière": 3.8}, "of_the_methods_but_Hartree–Fock": {"spread_in_%_of_r²SCAN's_distance": 1.2, "against_ZBL": "all stop the atoms closer together"}}, {"energy_eV": 300, "distance_Å": {"r²SCAN": 0.904, "LDA": 0.9, "PBE0": 0.904, "ωB97M-V": 0.905, "Hartree–Fock": 0.91, "MP2": 0.904, "CCSD(T)": 0.905, "ZBL": 0.948, "Kr–C": 0.9, "Molière": 0.965}, "formulas'_errors_in_%_of_r²SCAN's_distance": {"ZBL": 4.9, "Kr–C": -0.4, "Molière": 6.8}, "of_the_methods_but_Hartree–Fock": {"spread_in_%_of_r²SCAN's_distance": 0.6, "against_ZBL": "all stop the atoms closer together"}}, {"energy_eV": 1000, "distance_Å": {"r²SCAN": 0.664, "LDA": 0.663, "PBE0": 0.664, "ωB97M-V": 0.665, "Hartree–Fock": 0.666, "ZBL": 0.694, "Kr–C": 0.663, "Molière": 0.722}, "formulas'_errors_in_%_of_r²SCAN's_distance": {"ZBL": 4.5, "Kr–C": -0.1, "Molière": 8.7}, "of_the_methods_but_Hartree–Fock": {"spread_in_%_of_r²SCAN's_distance": 0.2, "against_ZBL": "all stop the atoms closer together"}}, {"energy_eV": 3000, "distance_Å": {"r²SCAN": 0.4844, "LDA": 0.4838, "PBE0": 0.4843, "ωB97M-V": 0.4845, "Hartree–Fock": 0.4849, "ZBL": 0.4992, "Kr–C": 0.4796, "Molière": 0.519}, "formulas'_errors_in_%_of_r²SCAN's_distance": {"ZBL": 3.0, "Kr–C": -1.0, "Molière": 7.1}, "of_the_methods_but_Hartree–Fock": {"spread_in_%_of_r²SCAN's_distance": 0.1, "against_ZBL": "all stop the atoms closer together"}}]}, "momentum_transfer_cross_section": {"about": "The classical scattering integral of 1 − cos θ over the impact area, at that energy in the centre-of-mass frame, by our own quadrature. A calculated curve counts only where it's positive, so the pair's attraction is left out. The nuclear stopping is the energy that the moving atom loses to one at rest, integrated over the impact area, and so is that area times half its loss in a head-on collision. It's for the elements' mean masses, and leaves out electronic stopping.", "values": [{"energy_eV": 100, "area_Å²": {"r²SCAN": 4.85, "LDA": 4.75, "PBE0": 4.86, "ωB97M-V": 4.87, "MP2": 4.8, "CCSD(T)": 4.88, "ZBL": 5.37, "Kr–C": 4.66, "Molière": 5.1}, "formulas'_errors_in_%_of_r²SCAN's_area": {"ZBL": 10.7, "Kr–C": -3.8, "Molière": 5.2}, "nuclear_stopping": {"Fe on Bi": {"energy_in_the_laboratory_eV": 127, "eV_Å²": {"r²SCAN": 204.0, "ZBL": 226.0}}, "Bi on Fe": {"energy_in_the_laboratory_eV": 474, "eV_Å²": {"r²SCAN": 765.0, "ZBL": 847.0}}}}, {"energy_eV": 300, "area_Å²": {"r²SCAN": 3.06, "LDA": 3.03, "PBE0": 3.06, "ωB97M-V": 3.07, "MP2": 3.06, "CCSD(T)": 3.08, "ZBL": 3.33, "Kr–C": 2.99, "Molière": 3.39}, "formulas'_errors_in_%_of_r²SCAN's_area": {"ZBL": 8.8, "Kr–C": -2.4, "Molière": 10.7}, "nuclear_stopping": {"Fe on Bi": {"energy_in_the_laboratory_eV": 380, "eV_Å²": {"r²SCAN": 387.0, "ZBL": 422.0}}, "Bi on Fe": {"energy_in_the_laboratory_eV": 1423, "eV_Å²": {"r²SCAN": 1450.0, "ZBL": 1580.0}}}}, {"energy_eV": 1000, "area_Å²": {"r²SCAN": 1.69, "LDA": 1.68, "PBE0": 1.69, "ωB97M-V": 1.69, "ZBL": 1.85, "Kr–C": 1.68, "Molière": 1.98}, "formulas'_errors_in_%_of_r²SCAN's_area": {"ZBL": 9.6, "Kr–C": -0.1, "Molière": 17.5}, "nuclear_stopping": {"Fe on Bi": {"energy_in_the_laboratory_eV": 1267, "eV_Å²": {"r²SCAN": 711.0, "ZBL": 780.0}}, "Bi on Fe": {"energy_in_the_laboratory_eV": 4742, "eV_Å²": {"r²SCAN": 2660.0, "ZBL": 2920.0}}}}, {"energy_eV": 3000, "area_Å²": {"r²SCAN": 0.927, "LDA": 0.925, "PBE0": 0.927, "ωB97M-V": 0.927, "ZBL": 0.994, "Kr–C": 0.915, "Molière": 1.08}, "formulas'_errors_in_%_of_r²SCAN's_area": {"ZBL": 7.2, "Kr–C": -1.3, "Molière": 16.8}, "nuclear_stopping": {"Fe on Bi": {"energy_in_the_laboratory_eV": 3802, "eV_Å²": {"r²SCAN": 1170.0, "ZBL": 1260.0}}, "Bi on Fe": {"energy_in_the_laboratory_eV": 14226, "eV_Å²": {"r²SCAN": 4390.0, "ZBL": 4710.0}}}}]}, "electronic_states": {"about": "In r²SCAN. The screening is the energy as a share of the bare nuclei's repulsion. The spin is the excess of electrons with one spin over those with the other, or 2S. Where S² is well over S(S + 1), the determinant mixes several spin states, and its spin needn't be the true ground state's. Other methods' spins are given where their lowest configuration's differs. A dipole is positive if the second atom's end is. The next configuration's energy is over the lowest's, and is given only where one that was run lies within 1 eV. It has to differ in its numbers of σ, π, δ or φ electrons, or of doubly filled orbitals.", "values": [{"distance_Å": 0.35, "screening": 0.0871, "electrons": "39 σ, 46 π, 20 δ, 4 φ", "spin": 3, "S²": 3.76, "highest_filled_level_eV": -3.64, "dipole_D": -2.6, "next_configuration_eV": 0.76, "starts_tried": 15}, {"distance_Å": 0.4, "screening": 0.0681, "electrons": "39 σ, 46 π, 20 δ, 4 φ", "spin": 3, "S²": 3.76, "highest_filled_level_eV": -3.36, "dipole_D": -2.62, "spin_in_other_methods": {"LDA": 1, "PBE0": 1, "ωB97M-V": 1}, "next_configuration_eV": 0.09, "starts_tried": 19}, {"distance_Å": 0.45, "screening": 0.0543, "electrons": "40 σ, 45 π, 20 δ, 4 φ", "spin": 1, "S²": 0.76, "highest_filled_level_eV": -3.54, "dipole_D": 0.11, "starts_tried": 12}, {"distance_Å": 0.5, "screening": 0.0437, "electrons": "40 σ, 45 π, 20 δ, 4 φ", "spin": 1, "S²": 0.76, "highest_filled_level_eV": -3.45, "dipole_D": 0.32, "starts_tried": 10}, {"distance_Å": 0.6, "screening": 0.0282, "electrons": "40 σ, 45 π, 20 δ, 4 φ", "spin": 1, "S²": 0.76, "highest_filled_level_eV": -4.12, "dipole_D": 1.35, "starts_tried": 9}, {"distance_Å": 0.7, "screening": 0.0185, "electrons": "39 σ, 46 π, 20 δ, 4 φ", "spin": 3, "S²": 3.76, "highest_filled_level_eV": -4.42, "dipole_D": -1.56, "spin_in_other_methods": {"LDA": 1, "ωB97M-V": 1}, "next_configuration_eV": 0.24, "starts_tried": 11}, {"distance_Å": 0.8, "screening": 0.0126, "electrons": "39 σ, 46 π, 20 δ, 4 φ", "spin": 3, "S²": 3.76, "highest_filled_level_eV": -5.35, "dipole_D": 0.07, "starts_tried": 11}, {"distance_Å": 0.9, "screening": 0.00883, "electrons": "39 σ, 46 π, 20 δ, 4 φ", "spin": 3, "S²": 3.76, "highest_filled_level_eV": -4.88, "dipole_D": 1.54, "spin_in_other_methods": {"LDA": 1, "PBE0": 1, "ωB97M-V": 1, "MP2": 1, "CCSD(T)": 1}, "next_configuration_eV": 0.02, "starts_tried": 12}, {"distance_Å": 1.0, "screening": 0.00632, "electrons": "38 σ, 47 π, 20 δ, 4 φ", "spin": 1, "S²": 0.76, "highest_filled_level_eV": -5.28, "dipole_D": -1.45, "spin_in_other_methods": {"Hartree–Fock": 3}, "next_configuration_eV": 0.79, "starts_tried": 12}, {"distance_Å": 1.1, "screening": 0.00451, "electrons": "39 σ, 46 π, 20 δ, 4 φ", "spin": 3, "S²": 3.76, "highest_filled_level_eV": -5.56, "dipole_D": -0.54, "next_configuration_eV": 0.86, "starts_tried": 17}, {"distance_Å": 1.2, "screening": 0.0032, "electrons": "39 σ, 46 π, 20 δ, 4 φ", "spin": 3, "S²": 3.76, "highest_filled_level_eV": -5.09, "dipole_D": -0.52, "spin_in_other_methods": {"LDA": 1}, "next_configuration_eV": 0.27, "starts_tried": 50}, {"distance_Å": 1.3, "screening": 0.00226, "electrons": "40 σ, 45 π, 20 δ, 4 φ", "spin": 1, "S²": 0.93, "highest_filled_level_eV": -4.12, "dipole_D": -0.03, "spin_in_other_methods": {"PBE0": 3, "ωB97M-V": 3, "Hartree–Fock": 5, "MP2": 3, "CCSD(T)": 3}, "next_configuration_eV": 0.09, "starts_tried": 48}, {"distance_Å": 1.4, "screening": 0.00158, "electrons": "41 σ, 45 π, 19 δ, 4 φ", "spin": 3, "S²": 3.9, "highest_filled_level_eV": -4.65, "dipole_D": 0.49, "spin_in_other_methods": {"LDA": 1, "PBE0": 5, "Hartree–Fock": 5, "MP2": 1, "CCSD(T)": 1}, "next_configuration_eV": 0.07, "starts_tried": 54}, {"distance_Å": 1.5, "screening": 0.00109, "electrons": "41 σ, 45 π, 19 δ, 4 φ", "spin": 3, "S²": 3.89, "highest_filled_level_eV": -4.38, "dipole_D": 0.1, "spin_in_other_methods": {"LDA": 1, "PBE0": 5, "Hartree–Fock": 5, "MP2": 5}, "next_configuration_eV": 0.06, "starts_tried": 50}, {"distance_Å": 1.6, "screening": 0.000727, "electrons": "42 σ, 44 π, 19 δ, 4 φ", "spin": 1, "S²": 1.14, "highest_filled_level_eV": -4.63, "dipole_D": -0.67, "spin_in_other_methods": {"Hartree–Fock": 5}, "next_configuration_eV": 0.38, "starts_tried": 32}, {"distance_Å": 1.8, "screening": 0.00027, "electrons": "42 σ, 44 π, 19 δ, 4 φ", "spin": 1, "S²": 1.45, "highest_filled_level_eV": -4.39, "dipole_D": -1.07, "spin_in_other_methods": {"PBE0": 3, "Hartree–Fock": 3, "MP2": 5}, "next_configuration_eV": 0.08, "starts_tried": 40}, {"distance_Å": 2.0, "screening": 3.53e-05, "electrons": "41 σ, 46 π, 18 δ, 4 φ", "spin": 5, "S²": 8.85, "highest_filled_level_eV": -4.88, "dipole_D": -2.17, "spin_in_other_methods": {"LDA": 1, "ωB97M-V": 1, "Hartree–Fock": 3}, "next_configuration_eV": 0.02, "starts_tried": 42}, {"distance_Å": 2.2, "screening": -8.1e-05, "electrons": "41 σ, 46 π, 18 δ, 4 φ", "spin": 5, "S²": 8.86, "highest_filled_level_eV": -4.78, "dipole_D": -2.47, "spin_in_other_methods": {"LDA": 3, "ωB97M-V": 1, "Hartree–Fock": 3}, "next_configuration_eV": 0.09, "starts_tried": 43}, {"distance_Å": 2.4, "screening": -0.000125, "electrons": "41 σ, 46 π, 18 δ, 4 φ", "spin": 5, "S²": 8.87, "highest_filled_level_eV": -4.72, "dipole_D": -2.67, "spin_in_other_methods": {"LDA": 3, "ωB97M-V": 1, "Hartree–Fock": 3}, "next_configuration_eV": 0.09, "starts_tried": 40}]}, "convergence_with_the_basis": [{"distance_Å": 0.5, "r²SCAN_eV": {"double_zeta": 2766.8, "triple_zeta": 2716.0, "quadruple_zeta": 2710.9}, "triple_over_quadruple_in_%": 0.2}, {"distance_Å": 0.9, "r²SCAN_eV": {"double_zeta": 311.6, "triple_zeta": 305.0, "quadruple_zeta": 303.6}, "triple_over_quadruple_in_%": 0.4}, {"distance_Å": 1.4, "r²SCAN_eV": {"double_zeta": 35.72, "triple_zeta": 35.13, "quadruple_zeta": 35.04}, "triple_over_quadruple_in_%": 0.3}, {"distance_Å": 1.8, "r²SCAN_eV": {"double_zeta": 4.768, "triple_zeta": 4.654, "quadruple_zeta": 4.62}, "triple_over_quadruple_in_%": 0.7}], "against_VASP": {"about": "How close VASP's PAW files can come. These are other runs than those above: r²SCAN without spin and with Fermi smearing of 0.3 eV, for the pair and its atoms, so that both codes treat spin and occupations alike. The values are free energies. VASP had its PBE-made files, a cubic box of 11 Å and the stated cutoff. Its error is against PySCF with all electrons, and includes those of its frozen cores, its overlapping spheres, its cutoff and its box, and that of PySCF's basis. The box's reached 3.5% in tests with Cs, at 3 eV. VASP's error is given as a percentage only where the all-electron repulsion is over 3 eV. A null is a run that didn't converge or finish, as VASP's may not where its spheres overlap far.", "values": [{"distance_Å": 1.0, "all_electrons_eV": 192.3, "VASP_eV": {"Fe and Bi at 400 eV": 12.47, "Fe_pv and Bi_d at 400 eV": 83.82, "Fe_sv_GW and Bi_sv_GW at 900 eV": 213.1}, "error_in_%": {"Fe and Bi at 400 eV": -93.5, "Fe_pv and Bi_d at 400 eV": -56.4, "Fe_sv_GW and Bi_sv_GW at 900 eV": 10.8}}, {"distance_Å": 1.1, "all_electrons_eV": 124.1, "VASP_eV": {"Fe and Bi at 400 eV": 7.999, "Fe_pv and Bi_d at 400 eV": 54.08, "Fe_sv_GW and Bi_sv_GW at 900 eV": 130.2}, "error_in_%": {"Fe and Bi at 400 eV": -93.6, "Fe_pv and Bi_d at 400 eV": -56.4, "Fe_sv_GW and Bi_sv_GW at 900 eV": 4.9}}, {"distance_Å": 1.2, "all_electrons_eV": 79.03, "VASP_eV": {"Fe and Bi at 400 eV": 6.86, "Fe_pv and Bi_d at 400 eV": 38.71, "Fe_sv_GW and Bi_sv_GW at 900 eV": 81.76}, "error_in_%": {"Fe and Bi at 400 eV": -91.3, "Fe_pv and Bi_d at 400 eV": -51.0, "Fe_sv_GW and Bi_sv_GW at 900 eV": 3.5}}, {"distance_Å": 1.3, "all_electrons_eV": 50.01, "VASP_eV": {"Fe and Bi at 400 eV": 6.79, "Fe_pv and Bi_d at 400 eV": 29.35, "Fe_sv_GW and Bi_sv_GW at 900 eV": 51.81}, "error_in_%": {"Fe and Bi at 400 eV": -86.4, "Fe_pv and Bi_d at 400 eV": -41.3, "Fe_sv_GW and Bi_sv_GW at 900 eV": 3.6}}, {"distance_Å": 1.4, "all_electrons_eV": 31.48, "VASP_eV": {"Fe and Bi at 400 eV": 6.562, "Fe_pv and Bi_d at 400 eV": 22.04, "Fe_sv_GW and Bi_sv_GW at 900 eV": 32.36}, "error_in_%": {"Fe and Bi at 400 eV": -79.2, "Fe_pv and Bi_d at 400 eV": -30.0, "Fe_sv_GW and Bi_sv_GW at 900 eV": 2.8}}, {"distance_Å": 1.5, "all_electrons_eV": 19.12, "VASP_eV": {"Fe and Bi at 400 eV": 5.512, "Fe_pv and Bi_d at 400 eV": 15.49, "Fe_sv_GW and Bi_sv_GW at 900 eV": 19.54}, "error_in_%": {"Fe and Bi at 400 eV": -71.2, "Fe_pv and Bi_d at 400 eV": -19.0, "Fe_sv_GW and Bi_sv_GW at 900 eV": 2.2}}, {"distance_Å": 1.6, "all_electrons_eV": 10.78, "VASP_eV": {"Fe and Bi at 400 eV": 3.753, "Fe_pv and Bi_d at 400 eV": 9.786, "Fe_sv_GW and Bi_sv_GW at 900 eV": 11.0}, "error_in_%": {"Fe and Bi at 400 eV": -65.2, "Fe_pv and Bi_d at 400 eV": -9.2, "Fe_sv_GW and Bi_sv_GW at 900 eV": 2.0}}, {"distance_Å": 1.8, "all_electrons_eV": 1.601, "VASP_eV": {"Fe and Bi at 400 eV": 0.057, "Fe_pv and Bi_d at 400 eV": 1.779, "Fe_sv_GW and Bi_sv_GW at 900 eV": 1.67}}, {"distance_Å": 2.0, "all_electrons_eV": -2.093, "VASP_eV": {"Fe and Bi at 400 eV": -2.342, "Fe_pv and Bi_d at 400 eV": -2.003, "Fe_sv_GW and Bi_sv_GW at 900 eV": -2.067}}, {"distance_Å": 2.2, "all_electrons_eV": -3.296, "VASP_eV": {"Fe and Bi at 400 eV": -3.324, "Fe_pv and Bi_d at 400 eV": -3.255, "Fe_sv_GW and Bi_sv_GW at 900 eV": -3.282}}, {"distance_Å": 2.4, "all_electrons_eV": -3.418, "VASP_eV": {"Fe and Bi at 400 eV": -3.406, "Fe_pv and Bi_d at 400 eV": -3.394, "Fe_sv_GW and Bi_sv_GW at 900 eV": -3.407}}]}, "notes_on_the_results": {"doubts": ["At 1.5 Å a coupled-cluster amplitude is over 0.25, so one determinant describes the pair poorly, and MP2 and CCSD(T) are less sure there."]}, "run_times": ["a free atom's levels in PySCF, in r²SCAN and then Hartree–Fock, to choose its frozen core, 2 runs (1 atoms): 9 to 11 s each on 16 vCPUs (AMD EPYC, Intel Xeon).", "all-electron runs of a free atom in PySCF: a search of its configurations in r²SCAN, and then LDA, PBE0, ωB97M-V, Hartree–Fock, MP2 and CCSD(T), 2 runs (1 atoms): 88 to 89 s each on 16 vCPUs (AMD EPYC).", "all-electron runs of the pair at each distance in PySCF: a search of its configurations in r²SCAN, and then LDA, PBE0, ωB97M-V, Hartree–Fock, MP2 and CCSD(T) (2 atoms): 12,602 s on 32 vCPUs (AMD EPYC).", "a search of the pair's configurations, in all-electron Hartree–Fock in PySCF (2 atoms): 11,676 s on 32 vCPUs (AMD EPYC).", "all-electron runs of a free atom in PySCF, from each high-spin filling of its s and d orbitals: r²SCAN, LDA, PBE0, ωB97M-V, Hartree–Fock, MP2 and CCSD(T) (1 atoms): 106 s on 16 vCPUs (AMD EPYC).", "all-electron r²SCAN single points without spin in PySCF, of the pair and its atoms (2 atoms): 420 s on 16 vCPUs (AMD EPYC)."]}